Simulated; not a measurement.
{"formula": "C8H18N4O6", "space_group": "P2_1/c", "property": "refractive index and optical absorption", "method": {"name": "r²SCAN+rVV10 by independent particles, moved to HSE06's gap, without excitons, local fields, phonons or spin–orbit coupling", "program": "dft", "known_error": "In our tests on three crystals of molecules or rare-gas atoms the refractive index was 6 to 9% too high, partly because their relaxed cells are denser than the measured ones."}, "notes": ["Local fields, which are strong in a molecule or a molecular ion, would lower the index most along its bonds, and can halve the birefringence, though they hardly changed a carbonate's.", "The onsets rest on HSE06's gap, which is too narrow in such crystals, and leave out excitons, which lower a real edge and so take back much of that error, or reverse it. In our two tests, that gap lay 0.3 and 0.4 eV above the measured edge of absorption.", "The remaining notes are on the crystal's structure and ground state.", "In a crystal of molecules, the gap in r²SCAN+rVV10 was typically 35 to 45% narrower than by G₀W₀ in our tests."], "structure": {"cell": {"a": 3.635, "b": 13.124, "c": 12.589, "beta": 102.65}, "sites": [["C", "4e", 0.0195, 0.2076, 0.3712], ["C", "4e", 0.0526, 0.5393, 0.4602], ["C", "4e", 0.3551, 0.736, 0.8069], ["C", "4e", 0.3473, 0.0697, 0.6669], ["H", "4e", 0.0655, 0.6334, 0.283], ["H", "4e", 0.116, 0.1037, 0.6077], ["H", "4e", 0.1872, 0.7079, 0.0777], ["H", "4e", 0.1801, 0.2216, 0.8853], ["H", "4e", 0.2136, 0.1447, 0.3971], ["H", "4e", 0.237, 0.017, 0.7187], ["H", "4e", 0.3297, 0.6292, 0.6862], ["H", "4e", 0.3596, 0.6695, 0.4527], ["H", "4e", 0.4727, 0.5278, 0.8774], ["O", "4e", 0.0871, 0.0332, 0.1375], ["O", "4e", 0.2893, 0.607, 0.5079], ["O", "4e", 0.4711, 0.7486, 0.4087], ["N", "4e", 0.152, 0.6935, 0.2429], ["N", "4e", 0.4457, 0.6484, 0.7644]], "relaxed_in": "r²SCAN+rVV10", "starting_structure": "a measured one from the Crystallography Open Database"}, "values": {"refractive_index_at_long_wavelengths": 1.59, "electronic_permittivity": 2.54, "refractive_index_at_589_nm": 1.61, "refractive_index_at_589_nm_by_polarisation": {"at 14° from a": 1.51, "along b": 1.62, "at 26° from c": 1.68}, "birefringence_at_long_wavelengths": 0.161, "birefringence_at_589_nm": 0.17, "abbe_number": 53, "onset_of_direct_absorption_at_1_per_μm_eV": 5.24, "onset_above_band_gap_eV": 0.68, "onset_of_direct_absorption_at_10_per_μm_eV": 6.64, "direct_absorption_at_589_nm_per_μm": 0, "efficiency_of_an_ideal_solar_cell_0.5_μm_thick_by_direct_absorption_percent": 0.0}, "ground_state": {"method": "r²SCAN+rVV10", "program": "dft", "energy_above_hull_meV_per_atom": 127, "magnetic_order": "none"}, "notes_on_the_results": {"notes": ["Every transition is moved up by 1.15 eV, which makes the least direct gap 4.57 eV, as in HSE06. That is also its band gap.", "The transition across r²SCAN+rVV10's least direct gap, at Γ, is weak: its Kane energy 2|p|²/m is 0.02 eV, as a mean over polarisations. That is summed over the 2 transitions within about 0.03 eV of the lowest. The first transition at that point whose mean Kane energy is 1 eV or more lies 2.08 eV higher.", "Direct absorption that is under 1 per μm, but can still matter in a thick piece, begins at the least direct gap of 4.57 eV.", "Some polarisation reaches 1 per μm at 4.58 eV, and each has done so by 5.24 eV. But they don't all reach it at once until 6.64 eV.", "Up to 12 eV, the mean ε₂, smoothed by 0.1 eV, has 5 peaks, of which the lowest in energy and the most prominent are 1.5 at 6.8 eV, 2.9 at 7.4 eV, 1.4 at 8.1 eV and 2.0 at 10.5 eV.", "The remaining notes are on the crystal's structure and ground state.", "Its volume ends 6% smaller than in the measured structure from which it began. The calculation leaves out thermal and zero-point expansion."]}, "run_times": {"this_property": ["HSE06 single point with band energies (72 atoms, 10 k-points, bands at 6 k-points): 22 s on 16 vCPUs (AMD EPYC).", "r²SCAN+rVV10 single point with independent-particle optics (72 atoms, 32 k-points, 261 bands, k·p interpolation between the k-points): 92 s on 16 vCPUs (Intel Xeon).", "r²SCAN+rVV10 single point with independent-particle optics (72 atoms, 32 k-points, 1 k-point for the optics, 96 empty bands): 37 s on 16 vCPUs (Intel Xeon).", "Together these used 40 vCPU-minutes."]}}